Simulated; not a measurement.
{"fragment": "Cl", "formula": "Cl", "covered_by": "I*, 4 in the cell, or 3.9 a nm²", "face": "IrAl(110)", "about": "Part of a network of reactions for the thermal atomic layer deposition of IrAl on itself. The slab was cut from the crystal at rev-vdW-DF2's lattice (a = 3.006 Å), and is 6.5 Å thick, with its lowest 50% of atoms held and Al and Ir outermost. In rev-vdW-DF2 it had the lowest surface energy, by only 1 to 3%, of 8 endings of 5 low-index faces that aren't polar, each in its smallest cell, at chemical potentials midway between those of the film's equilibria with its two neighbouring solids. In rev-vdW-DF2's tests of this slab with Cl, CO and an adatom, a finer k-mesh than the energies' moved an energy of adsorption by up to 0.04 eV (2.2%), a wider cell (where the site was the same) by 0.02 eV (1.0%), and more held layers by 0.08 eV (4.1%), where the percentages are of those energies' mean size.", "method": "Plane-wave PAW DFT in our DFT code. rev-vdW-DF2 made the structures and vibrations, from starts that learned potentials proposed, and r²SCAN+rVV10, optB88-vdW and RPBE are single points on those structures. optB88-vdW is close kin to rev-vdW-DF2, so their agreement shows little. RPBE has no dispersion, so it binds large fragments too weakly, to the slab and to each other. A star marks what is adsorbed. Energies are electronic, with no zero-point energy unless they say so. PET-MAD ran with D3 dispersion. The slab is Al32Ir32, with its lowest 32 atoms held, in a cell of 1.02 nm² by 22.5 Å, with a dipole correction. Its k-mesh is 2×2 shifted for structures and 3×3 for energies, which are extrapolated from a Gaussian smearing of 0.2 eV. Each energy had a search for lower electronic states. rev-vdW-DF2's also tested for a magnet, and the other methods have spin only where it found one. In a bond or a structure the slab's atoms are marked (s) and the layer's (l), and z is from the slab's highest atom under the layer alone. Atoms count as bonded within 1.22 times the sum of their covalent radii plus 0.1 Å, and hollows of different stacking aren't told apart. Wavenumbers are with the slab held still, so by the reduced mass the stretch of a bond to one of its atoms is too low, by up to about half where that atom is much the lighter. The layer is held still too, so the stretch of a heavy atom's bond to one of its light atoms can be several times too low. The layer's copies are spectators, and whatever the equation names is added to them. Every structure has that same count, which stay whole on the slab but are arranged anew, and its energy is taken against the layer alone, as its own search arranged it, which needn't be the lowest way. What is added can squeeze the spectators into the rest of a small cell, which can cost more than on a wide face at this coverage. Only a metal atom that is added, bare or in a complex, may bond to spectators, and not if one of its ligands is their like. Any other bond to one counts as another species, and so as another step. Whether such a layer would form, or last at a process's temperature, isn't tested here.", "the_layer_alone_in_rev-vdW-DF2": {"copies_by_their_bonds": {"I to 1 Al and 2 Ir": 4}}, "known_errors": ["Against 9 binding energies of H, O and small molecules on Ru, Rh and Ir, derived from measurements, the mean absolute error was 0.33 eV (29% of the mean size) in rev-vdW-DF2, 0.49 (43%) in r²SCAN+rVV10, 0.33 (29%) in optB88-vdW and 0.29 (25%) in RPBE. In rev-vdW-DF2, all of them were too strong. RPBE's error is mostly that of NH₃ and two alkanes, which it binds too weakly or not at all. In rev-vdW-DF2, 7 differences between them of over 0.2 eV (0.61 on average) were 25% off, and 100% had the right sign. So rev-vdW-DF2 missed our pass mark (0.2 eV and 25%, with differences under 50% off and 85% right in sign). Trends between faces are barely tested. No measured case had a halogen, a precursor or a large ligand, or was on Mo or a compound.", "That check is of clean faces. Among spectators only two values were checked, water's binding among O on Ru and CO's barrier to burning among O on Rh (with 0.44 of a layer, against the measured 0.5), and the mean absolute error was 0.18 eV (20% of the mean size) in rev-vdW-DF2, 0.33 (37%) in r²SCAN+rVV10, 0.18 (21%) in optB88-vdW and 0.27 (30%) in RPBE. These are too few for a pass.", "A lower arrangement may exist. A fragment that is no step's reactant has seldom had such a start.", "Of 161 random states and tops on covered faces, a search twice as long from another seed found one lower by over 0.1 eV for 29 (18%), by 1.12 eV at most, and only a higher one for 25. It found one for 1 of the 2 that had none.", "In 14 random cases with no spin in the narrower cells, VASP's r²SCAN+rVV10 gave the saddles' heights over their two ends within 0.008 eV of this program's on average (1.0% of their mean size), and 0.04 eV at worst."], "search": "The learned potential PET-MAD relaxed 72 starts, and then 32 changes to the lowest. Another learned potential relaxed the lowest again. DFT relaxed 5 of the proposed structures.", "reaction": "Cl(g) → Cl*", "its_energy_eV": {"covered": {"rev-vdW-DF2": -2.97, "r²SCAN+rVV10": -2.97, "optB88-vdW": -2.98, "RPBE": -2.3, "range": "0.68 eV, 24% of their mean size (0.01 eV without RPBE)", "signs": "agree"}, "clean": {"rev-vdW-DF2": -3.3, "r²SCAN+rVV10": -3.38, "optB88-vdW": -3.26, "RPBE": -2.78}}, "rise_from_the_clean_face_eV": {"rev-vdW-DF2": 0.33, "r²SCAN+rVV10": 0.41, "optB88-vdW": 0.28, "RPBE": 0.48, "range": "0.20 eV, 53% of their mean size (0.13 eV without RPBE)", "signs": "agree"}, "in_rev-vdW-DF2": {"bonded": "Cl to 1 Al and 1 Ir", "bonded_on_the_clean_face": "Cl to 2 Al and 1 Ir", "bonds_to_the_slab_Å": {"Cl1–Al(s)": [2.4], "Cl1–Ir(s)": [2.52]}, "bader_charge_e": -0.65, "work_function_eV": {"the_layer_alone": 4.55, "with_it": 4.83}, "wavenumbers_cm-1": "96 136 232", "to_the_nearest_spectators_Å": ["Cl1–I(l) 3.76", "Cl1–I(l) 3.82", "Cl1–I(l) 4.05"], "structure_Å": "Cl1 0.00 0.00 2.03; Al(s) -0.19 1.40 0.08; Ir(s) 0.70 -1.06 -0.15; I(l) -1.94 -3.19 2.46; I(l) -2.43 2.95 2.24; I(l) 2.86 2.87 2.22"}, "run_times": ["a search for a fragment's layers with the learned potential PET-MAD (74 atoms): 1,020 s on 16 vCPUs (AMD EPYC).", "anneals by molecular dynamics, and relaxations with a learned potential, and not DFT (68 atoms): 159 s on one shared H100.", "relaxations with a learned potential, and not DFT, 2 runs (68 to 69 atoms): 2 s each on one shared H100.", "rev-vdW-DF2 relaxation of a slab in our DFT code, 10 runs (68 to 69 atoms): 38 to 151 s each on 16 vCPUs (AMD EPYC, Intel Xeon).", "rev-vdW-DF2 single point on a slab in our DFT code, with a search for lower electronic states, 3 runs (68 to 69 atoms): 51 to 627 s each on 16 vCPUs (AMD EPYC, Intel Xeon).", "a search for a fragment's poses with the learned potential PET-MAD (65 atoms): 33 s on 16 vCPUs (AMD EPYC).", "a search for a fragment's poses among spectators with the learned potential PET-MAD (69 atoms): 152 s on 16 vCPUs (AMD EPYC).", "r²SCAN+rVV10 single point on a slab in our DFT code, with a search for lower electronic states, 2 runs (68 to 69 atoms): 140 to 144 s each on 16 vCPUs (AMD EPYC, Intel Xeon).", "optB88-vdW single point on a slab in our DFT code, with a search for lower electronic states, 2 runs (68 to 69 atoms): 53 to 99 s each on 16 vCPUs (AMD EPYC, Intel Xeon).", "RPBE single point on a slab in our DFT code, with a search for lower electronic states, 2 runs (68 to 69 atoms): 24 to 34 s each on 16 vCPUs (AMD EPYC).", "rev-vdW-DF2 force constants of an adsorbate by finite differences in our DFT code (69 atoms): 62 s on 16 vCPUs (AMD EPYC)."]}